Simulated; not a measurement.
{"formula": "CaNpVO6", "space_group": "C2/c", "property": "magnetic ground state among collinear orders", "method": {"name": "r²SCAN", "program": "dft", "known_error": "On compounds of Ce, Yb and the actinides in our tests, it told rightly whether a magnet has a net moment or is an antiferromagnet in 29 of 41, and gave moments to 30 of 43 that have no magnetic order."}, "notes": ["The moments are spins alone, and a site's is that within a sphere whose radius is about 0.4 of its atom's shortest bond.", "A label such as O2 counts that element's sites, in the structure's order.", "The values with spin–orbit coupling rest on a further run, with no atom moved and the spins started along c. All the others leave it out. A small change in an actinide's spin doesn't show that the coupling matters little.", "A partly filled 5f shell has several states in r²SCAN, and a calculation can end in one that is up to 0.1 eV per atom above the lowest, with another gap and another ranking of the magnetic orders. An order of the 5f electrons can distort a crystal far more here than it really does: in our tests it strained a cubic one by 3.5%.", "The moments on neptunium are the spins alone, without the orbital moment, which opposes the spin and is usually as large or larger. The real moments on neptunium, and their order, may be quite different, or they may vanish.", "r²SCAN puts the filled 5f levels of neptunium too high and the empty ones too low, so the real gap may be much wider than r²SCAN's, as it was by 1.5 to 2 eV in our tests of three dioxides.", "With spin–orbit coupling a gap in r²SCAN is usually too narrow, so it needn't be nearer the real one than the gap without."], "caution": "Some of these results are doubtful; see the notes after them.", "structure": {"cell": {"a": 4.611, "b": 11.653, "c": 9.996, "beta": 97.74}, "sites": [["Ca", "4a", 0, 0, 0], ["Np", "4e", 0, 0.3154, 0.25], ["V", "4e", 0, 0.5837, 0.25], ["O", "8f", 0.1404, 0.4886, 0.1445], ["O", "8f", 0.1757, 0.1738, 0.6207], ["O", "8f", 0.2158, 0.1533, 0.1557]], "relaxed_in": "r²SCAN", "starting_structure": "a calculated one from the Alexandria database"}, "values": {"magnetic_order": "antiferromagnetic", "kind_of_order_is_decided_in_this_method": false, "net_moment_μB_per_formula_unit": 0.0, "site_moments_μB": {"Np": [1.55, -1.55], "O2": [0.08, -0.08]}, "with_spin_orbit": {"sizes_of_spin_moments_μB": {"Np": 1.45}}, "without_it_on_the_same_k_points": {"sizes_of_spin_moments_μB": {"Np": 1.55}}}, "ground_state": {"method": "r²SCAN", "program": "dft", "energy_above_hull_meV_per_atom": 67}, "notes_on_the_results": {"notes": ["By their coarse meshes of k-points, the list's energies can be several meV off.", "The crystal's relaxation began in space group P-31c with 18 atoms in the primitive cell, and didn't keep that symmetry.", "The magnetic order is undecided, since a start with parallel spins from this structure ends lower. The values are for the lowest order that the search found. Spins are parallel out to 5.98 Å, and opposed in all of the Np–Np pairs at 6.27 Å and in all at 6.59 Å. The spins form alternating (1 0 −1) layers, 2.2 Å apart.", "This is the lowest state, but for one that is told of below, found from 23 collinear starts. The list's distances and energies, per Np, are from rougher runs with fewer k-points, on one structure from earlier in the search, far from the final one. The order that ends lowest has 2/3 of Np–Np at 5.77 Å opposed. With the two compared states relaxed and with the full k-points, this state lies 489 meV per Np below parallel spins. The list leaves out further states, from +38 up.", "This order ends lower than any in the list, after a relaxation that strains the crystal by up to 24.8% and shifts atoms by up to 0.83 Å.", "A start with parallel spins that is relaxed from this order's structure ends 0.2 meV per Np below it, whether or not its spins stayed parallel, which leaves the order in doubt. So the larger difference holds a change of structure, and isn't only a coupling of the spins.", "This order drops a symmetry axis through the V ions, whose partly filled d level can then take a filling of its orbitals that parallel spins may have missed. So its difference from parallel spins may not be a coupling of the spins, and the order is in doubt.", "The ground state's band edges weren't searched for again with spin–orbit coupling, so its gap with that may be too wide."]}}